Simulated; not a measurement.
{"formula": "BAs", "space_group": "F-43m", "property": "a dopant's or impurity's charge states, levels and formation energy", "of": {"defect": "Te on As's site"}, "series": ["Guests on As's site in BAs (F-43m)", "Te on As's site in different crystals"], "results": {"r²SCAN": {"method": {"name": "r²SCAN supercell at one k-point, searched from several starting structures in PBEsol, corrected for its size, and set against HSE06's band edges, with the energies of the states that are stable or nearly so from a larger supercell of 128 atoms at four k-points", "program": "VASP 6.6.1 for the supercells and the alignment of the band edges, and our DFT code for the host's permittivities, gap in HSE06 and competing phases, with our own scripts for the search, the relaxations and the size correction", "known_error": "As it's run here, 16 levels of single donors were 0.12 eV from measured ones on average, or 39% of their mean depth. It gave no value for 4 more, which may be the harder ones. The tests of the method as it's run here weren't blind: the calculation, and our rules for which values count, were refined after results on those cases had been seen, though nothing was fitted to them. With earlier builds and no larger supercell, a blind test missed our pass mark on 20 donors, whose depths were 0.15 eV from measured ones on average (75% of the mean depth). Formation energies were checked only for 8 interstitial 3d metals in Si, and were 0.43 eV (16%) from measured ones on average, and mostly too low.", "formation_energies": "They are VASP's, all lowered by 0.01 eV, which is our DFT code's difference from it on single points at a charge of +1, each with its own elements. That is because VASP's PAW files here are lighter."}, "values": {"host_band_gap_in_HSE06_eV": 1.83, "stable_charges": [1, 0], "further_charges_may_be_stable": true, "transition_levels": [{"charges": "+1/0", "rests_on": "a hydrogen-like model with r²SCAN's band mass", "above_valence_band_eV": 1.78, "below_conduction_band_eV": 0.05, "kind": "shallow donor"}], "formation_energy_with_fermi_level_at_valence_band_top_eV": {"+1": 1.36, "0": 3.15}, "formation_energy_with_fermi_level_in_mid_gap_eV": 2.28, "growth_for_these_energies": {"favours_the_defect": "most", "chemical_potentials_from_elements_at_0_K_eV": {"Te": 0.0, "As": 0.0}, "in_equilibrium_with": ["the phases into which the crystal would decompose, in its place", "elemental As", "elemental Te"]}}, "bader_charges": {"method": "Bader's partition of r²SCAN's density in our DFT code, on VASP's structures and spins, in units of e. They are usually much smaller than formal charges.", "by_the_cell's_charge": {"+1": {"guest": 0.01, "atom_that_it_replaces": -0.21, "nearest_neighbours": [{"element": "B", "count": 4, "mean_charge": 0.14, "in_the_perfect_crystal": 0.21}]}}}, "second_code": {"method": "Our DFT code repeated the stable states in r²SCAN as single points on VASP's structures and spins, with its own PAW files and its own energies of the elements. It then searched each for a lower electronic state, with the spin free and the atoms held. The structures, the band edges, any change in a larger supercell and any hydrogen-like estimate are taken from the first calculation, so those aren't checked.", "formation_energy_from_the_elements_in_mid_gap": {"VASP_eV": 2.29, "dft_eV": 2.28, "difference_as_percent": -0.7}, "search_by_charge": {"+1": "It found no state more than 0.05 eV lower."}}}, "HSE06": {"method": {"name": "HSE06 supercell at one k-point, with the atoms relaxed from where r²SCAN left them after a search in PBEsol, and corrected for its size, with r²SCAN's changes of energy in a larger supercell of 128 atoms at four k-points", "program": "Our DFT code, after the semilocal runs in VASP 6.6.1, with our own scripts for the search, the relaxations and the size correction", "known_error": "As it's run here, 19 levels of single donors were 0.10 eV from measured ones on average, or 32% of their mean depth. It gave no value for 1 more, which may be the harder ones. The tests of the method as it's run here weren't blind: the calculation, and our rules for which values count, were refined after results on those cases had been seen, though nothing was fitted to them. With an earlier build of VASP, no larger supercell and the atoms held, a blind test missed our pass mark on 20 donors, whose depths were 0.13 eV from measured ones on average (59% of the mean depth)."}, "values": {"host_band_gap_eV": 1.83, "stable_charges": [1, 0], "further_charges_may_be_stable": true, "transition_levels": [{"charges": "+1/0", "rests_on": "a hydrogen-like model with r²SCAN's band mass", "above_valence_band_eV": 1.78, "below_conduction_band_eV": 0.05, "kind": "shallow donor"}]}}, "DD-RSH-CAM": {"method": {"name": "DD-RSH-CAM supercell at one k-point, with the atoms relaxed from where r²SCAN left them after a search in PBEsol, and corrected for its size, with r²SCAN's changes of energy in a larger supercell of 128 atoms at four k-points", "program": "Our DFT code, after the semilocal runs in VASP 6.6.1, with our own scripts for the search, the relaxations and the size correction", "known_error": "As it's run here, 20 levels of single donors were 0.15 eV from measured ones on average, or 50% of their mean depth, and mostly too deep. The tests of the method as it's run here weren't blind: the calculation, and our rules for which values count, were refined after results on those cases had been seen, though nothing was fitted to them. With an earlier build of VASP, no larger supercell and the atoms held, a blind test missed our pass mark on 17 donors, whose depths were 0.19 eV from measured ones on average (79% of the mean depth)."}, "values": {"host_band_gap_eV": 1.79, "stable_charges": [1, 0], "further_charges_may_be_stable": true, "transition_levels": [{"charges": "+1/0", "rests_on": "a hydrogen-like model with r²SCAN's band mass", "above_valence_band_eV": 1.75, "below_conduction_band_eV": 0.05, "kind": "shallow donor"}]}}}, "agreement": "The functionals r²SCAN, HSE06 and DD-RSH-CAM agree that this defect can turn positive (a donor level), and that it is stable at a charge of +1 and 0. A level counts here however deep it is, and needn't dope the crystal. Further charges may be stable in each. The one level that can be compared is (+1/0): r²SCAN, HSE06 and DD-RSH-CAM make it shallow by the same hydrogen-like model, and differ by 1% of the gap. These results aren't independent: the hybrids start from r²SCAN's structures and spins, or from each other's, and try no other charge, and r²SCAN takes HSE06's band edges.", "formation_energy_from_the_elements_in_mid_gap": {"about": "The guest comes from its element at 0 K, and any atom that it replaces returns to its own, so no compound limits their chemical potentials. The Fermi level is in the middle of HSE06's gap, and each method has its own lowest charge there. The elements have r²SCAN's structures and magnetic orders in each method, but for weak moments and moves worth under 0.05 eV, and any change that r²SCAN found in a larger supercell is added in each. Unless it's noted otherwise, the r²SCAN and rev-vdW-DF2 values are VASP's, shifted by our DFT code's difference from it on single points in r²SCAN. The HSE06 value comes from the same code and supercells as its levels, with no dispersion forces. The rev-vdW-DF2 value comes from single points in VASP on r²SCAN's structures and spins, at each charge within 0.5 eV of the lowest in r²SCAN. HSE06's and rev-vdW-DF2's formation energies haven't been checked against measurements.", "r²SCAN": {"program": "VASP, shifted towards our DFT code", "charge": 1, "energy_eV": 2.28}, "HSE06": {"program": "our DFT code", "charge": 1, "energy_eV": 2.18, "by_charge_with_fermi_level_at_valence_band_top_eV": {"+1": 1.27}}, "rev-vdW-DF2": {"program": "VASP, shifted towards our DFT code", "charge": 1, "energy_eV": 2.31}, "agreement": {"on_the_sign": "they agree", "spread_eV": 0.13, "spread_as_percent_of_the_mean_size": 6}}, "explaining_quantities": {"about": "These are for the first supercell, and the charges that came out stable, except those whose energy is only an estimate. Each functional relaxes from the last one's structure, and stops once it's predicted to gain under 8 meV more (16 in r²SCAN, after its first step), so distances may be a few hundredths of an Å off its own minimum, or still the last one's. One k-point can split bonds that should be equal, by as much as 6% for a soft centre in a narrow gap, and so a splitting of that size doesn't show a real distortion. A guest's move off its site may be false too. Orbitals are Kohn–Sham ones at the supercell's one k-point, which misses the band edges, and count from that functional's own valence-band top with no correction for the cell's charge, so they aren't transition levels. The nearest atoms needn't all be bonded.", "host_band_edges_on_r²SCAN's_structure_with_the_mean_potentials_aligned": {"r²SCAN": {"valence_band_top_eV": 0.0, "conduction_band_bottom_eV": 1.37}, "HSE06": {"valence_band_top_eV": -0.3, "conduction_band_bottom_eV": 1.52}}, "host_static_permittivity_in_r²SCAN_principal_values": [9.4, 9.4, 9.4], "r²SCAN": {"moments_and_shares": "within VASP's atomic spheres", "nearest_atoms_of_the_replaced_atom_Å": {"B": [2.07, 2.07, 2.08, 2.08]}, "by_charge": {"+1": {"no_atom_moved_in_this_functional": true, "nearest_atoms_Å": {"B": [2.21, 2.21, 2.22, 2.21]}, "guest_off_its_site_Å": 0.01, "largest_move_of_a_host_atom_Å": 0.15, "the_cell's_moment_μB": 0, "highest_filled_orbital": {"eV": -0.39, "percent_on_the_guest": 2}, "lowest_empty_orbital": {"eV": 1.8, "percent_on_the_guest": 7}}}}, "HSE06": {"moments_and_shares": "Hirshfeld's and Voronoi's, in our DFT code", "nearest_atoms_of_the_replaced_atom_Å": {"B": [2.07, 2.07, 2.08, 2.08]}, "by_charge": {"+1": {"no_atom_moved_in_this_functional": true, "nearest_atoms_Å": {"B": [2.21, 2.21, 2.22, 2.21]}, "guest_off_its_site_Å": 0.01, "largest_move_of_a_host_atom_Å": 0.15, "the_cell's_moment_μB": 0, "highest_filled_orbital": {"eV": -0.47, "percent_on_the_guest": 1}, "lowest_empty_orbital": {"eV": 2.28, "percent_on_the_guest": 4}}}}, "DD-RSH-CAM": {"moments_and_shares": "Hirshfeld's and Voronoi's, in our DFT code", "nearest_atoms_of_the_replaced_atom_Å": {"B": [2.07, 2.07, 2.08, 2.08]}, "by_charge": {"+1": {"no_atom_moved_in_this_functional": true, "nearest_atoms_Å": {"B": [2.21, 2.21, 2.22, 2.21]}, "guest_off_its_site_Å": 0.01, "largest_move_of_a_host_atom_Å": 0.15, "the_cell's_moment_μB": 0, "highest_filled_orbital": {"eV": -0.46, "percent_on_the_guest": 1}, "lowest_empty_orbital": {"eV": 2.24, "percent_on_the_guest": 4}}}}}, "structure": {"host": {"relaxed_in": "r²SCAN", "relaxed_by": "our DFT code", "cell": {"a": 4.784}, "sites": [["B", "4a", 0, 0, 0], ["As", "4c", 0.25, 0.25, 0.25]], "starting_structure": "a measured one from the Crystallography Open Database"}, "defect_in_r²SCAN": {"supercell_vectors_Å": [[-7.177, 0.0, 7.177], [0.0, 7.177, 7.177], [-7.177, 7.177, 0.0]], "the_16_nearest_atoms_from_the_guest_by_charge_Å": {"+1": [["B", -1.27, -1.27, -1.28], ["B", 1.27, 1.27, -1.28], ["B", -1.28, 1.28, 1.27], ["B", 1.28, -1.28, 1.27], ["As", -2.41, 0.0, 2.4], ["As", 0.0, -2.41, 2.4], ["As", 2.41, 0.0, 2.4], ["As", 0.0, 2.42, 2.4], ["As", -2.41, -2.41, -0.01], ["As", 2.41, 2.41, -0.01], ["As", 2.42, -2.42, -0.02], ["As", -2.41, 2.42, -0.02], ["As", -2.41, 0.01, -2.42], ["As", 2.41, -0.01, -2.42], ["As", 0.01, -2.41, -2.43], ["As", -0.01, 2.41, -2.42]]}}}, "notes": {"on all the methods": ["Charges from +1 to −1 were calculated, in a supercell of 54 atoms whose images lie 10.1 Å apart. There, at one mean-value k-point, away from Γ, VASP relaxed 18 defect structures with PBEsol, and then, with r²SCAN, the best at each charge that the defect held. A relaxation stops, often at its first step in the second functional, once it is predicted to gain under 4 meV more in the first or 8 meV in the second (16 after its first step), and that gain is counted. One that runs out of steps may have up to 50 meV left. The size correction (after Kumagai and Oba) uses a static permittivity of 9.4. Of the structures in PBEsol, 8 began from random distortions, at charges of +1 and 0. Where PBEsol left other forms near the best there, the lowest few were relaxed in r²SCAN too. That stage found no clearly lower state that is counted.", "At a charge of +1, it has 4 B at 2.21 Å, where As had 4 B at 2.07 Å.", "At a charge of −1 the extra electrons spread widely from each of the search's usual starting structures that settled in PBEsol, whose conduction band lies too low. So four distorted starting structures were relaxed again at a k-point where that band lies 0.25 eV higher. None gave a settled structure with those electrons localised in the gap. A DX centre isn't ruled out.", "Only the nearest neighbours are listed, so longer bonds may be left out.", "Every value leaves out spin–orbit coupling, which in r²SCAN narrows the host's gap by 0.07 eV (5%).", "The host was relaxed with its symmetry kept. On a coarser k-mesh that both codes took, VASP's gap with the supercell's PAW files differs from our DFT code's in HSE06 by +0.004 eV (+0.2%), and in DD-RSH-CAM by +0.047 eV (+2.6%). The conduction-band bottom is set by our DFT code's gap, so depths below it from VASP's cells would change by as much against VASP's own.", "DD-RSH-CAM's share of exact exchange comes from the electronic permittivity in r²SCAN, and wasn't made self-consistent. Fitted to the screening in the random-phase approximation on r²SCAN's bands, its inverse range is 1.37 Å⁻¹.", "The search can still miss a lower structure. In 91 settled defects of a random sample, twelve further random starting structures at each charge that they held lowered the least energy at some Fermi level by over 0.1 eV in 11, in r²SCAN's first supercell. The median of those falls was 0.4 eV (17% of the gap), and the largest 1.9 eV. Counting unstable charges too, 27 of 424 states fell by over 0.1 eV. This record's values include no such further random structures.", "To scale any error here, 0.1 eV is 5.5% of this crystal's gap in HSE06. The tests and other runs of ours that the methods' notes cite mostly used earlier builds of the programs."], "on r²SCAN": ["Aligned by the mean electrostatic potential, HSE06's valence-band top lies 0.30 eV below r²SCAN's, and its conduction-band bottom 0.15 eV above r²SCAN's, whose gap is 1.37 eV with the supercell's settings. Unless it is said below, a deep level stays put while those edges move, so its depth changes by that edge's shift.", "With r²SCAN, VASP also relaxed the states that are stable or nearly so in a larger supercell, of 128 atoms whose images lie 13.5 Å apart, and corrected them likewise. That changed their energies by −0.04 eV at +1 and −0.07 eV at 0. In that cell they and the perfect crystal were last relaxed with four k-points in place of one, which by itself changed their energies by up to 0.01 eV, except that a state with a trapped or a widely spread carrier kept one, and takes that change from a state without it. The results include those changes, while the structures are the first cell's. Any other charge takes the change of the nearest one that was repeated. Counting from the valence-band top, the first cell alone gave (+1/0) shallow, about 0.046 eV from the conduction-band bottom by a hydrogen-like model.", "The level (+1/0) is shallow: no deeper state of its electron was found by a search that began in PBEsol, and a hydrogen-like model with a calculated band mass of 0.29 free-electron masses binds it by roughly 0.046 eV.", "These energies put the crystal 23 meV per atom above its competing phases of other formulas, which is within the functional's error, so it is taken as level with them, which narrows the chemical potentials' range or fixes them.", "The chemical potentials rest on energies at 0 K in r²SCAN, by our DFT code, of the elements, the host and any competing phases, each relaxed within its symmetry and searched for lower magnetic states in small cells. Those phases were picked from lists of known and predicted crystals by earlier calculations and learned potentials' estimates, so one may have been missed. Unmeasured cells that seem to be only the host with a little of the guest weren't counted."], "on HSE06": ["Our DFT code then relaxed the perfect cell and two of the defect's structures in HSE06, on the same lattice. The perfect cell's atoms hardly moved. The valence-band top is the perfect cell's highest level, moved by HSE06's step from its k-point to the true top, and the gap of 1.8 eV is HSE06's by our DFT code.", "At each structure's end our DFT code searched for a lower electronic state, with the net spin free. The atoms were held in that search, so it can miss a state that is lower only once they have moved. For the states that count it found none more than 0.03 eV lower.", "With r²SCAN, VASP also relaxed the states that are stable or nearly so in a larger supercell, of 128 atoms whose images lie 13.5 Å apart, and corrected them likewise. That changed their energies by −0.04 eV at +1 and −0.07 eV at 0. In that cell they and the perfect crystal were last relaxed with four k-points in place of one, which by itself changed their energies by up to 0.01 eV, except that a state with a trapped or a widely spread carrier kept one, and takes that change from a state without it. HSE06 wasn't run in that cell, and its energies at those charges are given the same changes. Any other charge takes the change of the nearest one that was repeated.", "As the Fermi level rises through the gap, the defect's charge goes from +1 to 0. (+1/0) is shallow: no deeper state of its electron was found, and a hydrogen-like model with a calculated band mass of 0.29 free-electron masses binds it by roughly 0.046 eV. No negative state was found to be stable in the gap.", "Counting from the valence-band top, the study from r²SCAN's energies, in the same gap, has (+1/0) shallow, about 0.046 eV from the conduction-band bottom by a hydrogen-like model.", "The defect's own relaxation in HSE06 gained 0.00 eV at +1 and 0.00 eV at 0.", "A shallow level's depth isn't the hybrid's own, since the model takes the mass and permittivity that the study in r²SCAN used."], "on DD-RSH-CAM": ["Our DFT code then relaxed the perfect cell and two of the defect's structures in DD-RSH-CAM, on the same lattice. The perfect cell's atoms hardly moved. The valence-band top is the perfect cell's highest level, moved by DD-RSH-CAM's step from its k-point to the true top, and the gap of 1.8 eV is DD-RSH-CAM's by our DFT code. DD-RSH-CAM's share of exact exchange falls from 100% at short range to 11% at long range, which is the inverse of the crystal's electronic permittivity, and is half way between at 0.3 Å.", "At each structure's end our DFT code searched for a lower electronic state, with the net spin free. The atoms were held in that search, so it can miss a state that is lower only once they have moved. For the states that count it found none more than 0.03 eV lower.", "With r²SCAN, VASP also relaxed the states that are stable or nearly so in a larger supercell, of 128 atoms whose images lie 13.5 Å apart, and corrected them likewise. That changed their energies by −0.04 eV at +1 and −0.07 eV at 0. In that cell they and the perfect crystal were last relaxed with four k-points in place of one, which by itself changed their energies by up to 0.01 eV, except that a state with a trapped or a widely spread carrier kept one, and takes that change from a state without it. DD-RSH-CAM wasn't run in that cell, and its energies at those charges are given the same changes. Any other charge takes the change of the nearest one that was repeated.", "As the Fermi level rises through the gap, the defect's charge goes from +1 to 0. (+1/0) is shallow: no deeper state of its electron was found, and a hydrogen-like model with a calculated band mass of 0.29 free-electron masses binds it by roughly 0.046 eV. No negative state was found to be stable in the gap.", "Counting from the valence-band top, the study from r²SCAN's energies, in HSE06's gap of 1.8 eV, has (+1/0) shallow, about 0.046 eV from the conduction-band bottom by a hydrogen-like model.", "The defect's own relaxation in DD-RSH-CAM gained 0.00 eV at +1 and 0.00 eV at 0.", "A shallow level's depth isn't the hybrid's own, since the model takes the mass and permittivity that the study in r²SCAN used."]}, "run_times": ["HSE06 single point, with a search for lower states, in our DFT code (54 atoms): 76 s on 8 vCPUs (AMD EPYC).", "HSE06 relaxation, with a search for lower states, in our DFT code, 3 runs (54 atoms): 43 to 377 s each on 8 vCPUs (AMD EPYC, Intel Xeon).", "HSE06 band edges of the host in our DFT code (2 atoms): 4 s on 16 vCPUs (AMD EPYC).", "DD-RSH-CAM single point, with a search for lower states, in our DFT code (54 atoms): 85 s on 8 vCPUs (AMD EPYC).", "DD-RSH-CAM relaxation, with a search for lower states, in our DFT code, 3 runs (54 atoms): 68 to 283 s each on 8 vCPUs (AMD EPYC, Intel Xeon).", "DD-RSH-CAM band edges of the host in our DFT code (2 atoms): 4 s on 16 vCPUs (AMD EPYC).", "HSE06 single point of a reference in our DFT code, 2 runs (2 to 3 atoms): 22 to 28 s each on 8 vCPUs (AMD EPYC).", "r²SCAN single point, with a search for lower states, in our DFT code, 2 runs (54 atoms): 34 to 49 s each on 8 vCPUs (AMD EPYC, Intel Xeon).", "r²SCAN single point of a reference in our DFT code, 2 runs (2 to 3 atoms): 5 to 6 s each on 8 vCPUs (AMD EPYC)."]}